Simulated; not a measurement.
{"formula": "Li5CuS3", "space_group": "C2/c", "property": "band gap", "method": {"name": "HSE06, without phonons or spin–orbit coupling, but for the values that name the coupling", "program": "dft", "known_error": "In our tests on 80 compounds of Cu or Ag, HSE06 missed the measured gap by 0.35 eV on average, and was usually too narrow."}, "notes": ["Coordinates of k are in the reciprocal axes of the conventional cell."], "structure": {"cell": {"a": 12.591, "b": 5.635, "c": 7.971, "beta": 108.45}, "sites": [["Li", "4e", 0, 0.2476, 0.25], ["Li", "8f", 0.1647, 0.2503, 0.0801], ["Li", "8f", 0.1646, 0.25, 0.5846], ["Cu", "4e", 0, 0.7409, 0.25], ["S", "4a", 0, 0, 0], ["S", "8f", 0.1648, 0.497, 0.8324]], "relaxed_in": "r²SCAN", "starting_structure": "a calculated one from the Alexandria database"}, "values": {"band_gap_eV": 3.46, "gap_type": "direct", "valence_top_at": "Γ", "conduction_bottom_at": "Γ", "least_direct_gap_eV": 3.46, "band_gap_with_spin_orbit_eV": 3.45}, "ground_state": {"method": "r²SCAN", "program": "dft", "energy_above_hull_meV_per_atom": 15, "band_gap_eV": 2.57, "magnetic_order": "none"}, "notes_on_the_results": {"notes": ["The conduction bands are as low at the zone-boundary point k = (1, 0, 0), to within 0.01 eV.", "The gap with spin–orbit coupling is HSE06's, less the 0.01 eV that the coupling takes from the gap in r²SCAN on this structure."]}, "run_times": {"this_property": ["HSE06 single point with band energies (18 atoms, 36 k-points, bands at 3 k-points): 23 s on 16 vCPUs (AMD EPYC).", "r²SCAN+SOC single point with band energies (18 atoms, 36 k-points, with a search for the band edges over many further k-points): 15 s on 16 vCPUs (AMD EPYC).", "Together these used 10 vCPU-minutes.", "Of these, the runs added for a study of the band edges with spin–orbit coupling (methods run: r²SCAN+SOC) used 4.0 vCPU-minutes.", "A calculation may also rest on runs that weren't added for it."]}}